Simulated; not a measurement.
{"film": "amorphous InGaZnO₄ of low density (5.24 g/cm³)", "defect": "an oxygen vacancy", "method": "Plane-wave PAW DFT in VASP 6.6.1, with the potentials In_d, Ga_d_GW, Zn, O and H, at 450 eV, in a periodic amorphous cell of about 72 metal atoms, made self-consistent at the one k-point (¼, ¼, ¼). Each run begins with a rough one in PBEsol, which in a charged cell gives a BRMIX warning, as it starts from neutral atoms. Every run is a single point at a structure that r²SCAN relaxed in our DFT code, in a cell that a learned potential had quenched. A defect's structure is a minimum from a search about one site. It needn't be the lowest there, nor its charge the stable one. The cell has one defect for about 100 O, and a uniform background cancels any charge. Its O are matched to the perfect film's by the least movement, which also names any vacant site, and a distance from the defect is from the nearest of that site and its H. r²SCAN and LAK are meta-GGAs, and HSE06 is a screened hybrid. A shift is a core electron's binding energy, as XPS sees it, less its element's mean in the perfect cell. An initial-state shift has no hole, and is that of the depth of r²SCAN's 1s level, for the metals too. A shift with the hole comes from the cost in total energy of taking an electron from one atom's O 1s, In 3d, Ga 2p or Zn 2p shell and out of the cell, while the valence electrons relax, without spin, and the atoms and the other core electrons are held. That cost less the 1s level's depth is set against its mean over eight O, or two atoms of that metal, drawn at random from the perfect cell, and the difference is added to the initial-state shift. A defect's cell is aligned with the perfect one on the levels of the half of the atoms that lie furthest from the defect. The atoms described are any hydroxyl's O, the nearest metal to any H on metal and, where electrons are trapped, the nearby metal or pair of metals whose spheres gain most s electrons in r²SCAN. Beside an H, those must also match the metals that hold the electrons in our DFT code. If that leaves no O or no metal, the most changed one is added, which is that within 4 Å whose 1s level the defect moves most, up or down. In, Ga and Zn count as bonded to O within 2.65, 2.35 and 2.5 Å, and to H within 2.45, 2.2 and 2.25, and H to O within 1.3.", "film's_making": "The film is modelled by 8 cubic, periodic and stoichiometric cells of 168 atoms, with no surface and no hydrogen of their own. A learned potential cooled each from a melt, at 10 K/ps from 1,900 to 700 K, in a swollen box that it then released, which left it less dense, with wider voids. r²SCAN relaxed the cells to zero pressure, though a cube keeps a shear stress of about 1 GPa, and aged them: it put a vacancy (neutral, and +2) or a proton at each O, or a hydride beside each metal atom, relaxed, undid that and relaxed again, and kept any form that was over 0.04 eV lower with no O–O or metal–metal bond. A wider search can still find lower ones. A sputtered or ALD film isn't made so, and its structure may differ.", "known_errors": "An initial-state shift can have the wrong sign beside a defect: in our first 450 or so defects, r²SCAN's hole added 0.4 to 1.0 eV at a hydroxyl, and took 0.3 to 1.0 eV from a metal with trapped electrons, 0.2 ± 0.1 from a hydride's metal and 0.1 ± 0.2 from an O beside a vacancy. Beside a charged defect that was alone, with no free carriers, the shifts would be roughly 0.2 eV higher for each positive charge and lower for each negative one, which can be 100% of them, and that isn't added. The few drawn atoms leave the zero of the shifts with a hole unsure by about 0.04 eV, or 8% of a shift of 0.5 eV. In five defects' cells, a cutoff of 600 eV or four k-points moved r²SCAN's shifts by at most 0.01 eV, or 2% of their mean size. Between gases, such shifts were within about 5% of those of PySCF with all electrons, though each metal had only two or three gases. No larger cell was tried, and no second code has repeated a film.", "lab_check": "Against hydroxyls' measured O 1s shifts in eight crystalline hydroxides and oxyhydroxides, r²SCAN's were 14% (0.16 eV) off on average, mostly too small, which passes our bar of 25%. LAK's and HSE06's were 12% off. In amorphous InGaZnO₄, ZnGa₂O₄ and ZnAl₂O₄, seven separations of O 1s from a metal's line, less the same in that metal's own oxide, were 92% (0.23 eV) off in r²SCAN, which misses that bar, though the sources themselves scatter by 0.1 to 0.3 eV. The shifts of metal–metal bonds in GaSe and InSe had the right sign and were 33% too small, but are too few for a test. No shift at a vacancy or a hydride was checked.", "series": "XPS shifts: oxygen vacancies in amorphous InGaZnO₄ of low density (5.24 g/cm³)", "cell": {"name": "cell 8, site 78", "atoms_with_no_defect": "In24 Ga24 Zn24 O96", "side_Å": 13.34, "film's_density_g/cm³": 5.24}, "charge": "0", "metals_about_the_vacant_site_in_the_perfect_film": "GaZn2", "atoms_within_4_Å_of_the_defect_or_described_below,_by_their_numbers_in_this_cell,_xyz_in_Å": "the vacant site: 0.00 0.00 0.00; Ga 43: 1.10 -0.41 1.06; O 153: -0.05 1.64 -0.48; Zn 64: -0.72 -1.56 -0.30; Zn 66: -1.79 1.01 -0.04; O 132: 1.26 1.16 2.14; O 146: -2.53 -0.64 -0.97; Zn 65: 0.59 2.69 1.05; O 95: 2.92 -0.44 0.35; Ga 36: 0.44 2.05 -2.19; O 117: -0.57 -2.02 -2.24; O 165: 1.31 -1.95 2.15; O 83: -2.72 0.75 1.64; O 133: -1.61 -3.01 0.87; O 155: 0.15 0.83 -3.51; In 19: 3.31 0.32 -1.58; Zn 69: -2.14 -1.04 -2.85; O 114: -2.64 2.29 -1.26; Zn 60: 1.33 -2.28 -2.67; O 77: 2.30 2.11 -2.14; Zn 56: 1.87 -3.35 0.88; O 125: 2.02 -3.25 -1.06; In 6: -0.44 -2.81 2.80", "about_this_form": ["In r²SCAN this form's highest filled level lies 0.3 to 0.7 eV under the conduction edge. ", "The film doesn't go back once this defect is undone, so its changes include a lasting rearrangement."], "atoms": [{"line": "O 1s of atom 83", "is": "the most changed O within 4 Å", "neighbours_(and_how_many_O_each_metal_has)": "Ga at 1.85 Å (4 O), Zn at 1.93 Å (4 O), In at 2.17 Å (6 O)", "from_the_defect_Å": 3.27, "in_the_perfect_film": "Ga at 1.85 Å (4 O), Zn at 1.98 Å (4 O), In at 2.17 Å (6 O)", "moved_from_there_Å": 0.09, "initial-state_shift_in_r²SCAN_eV": -0.07, "of_which_the_change_from_the_perfect_film_eV": 0.39, "shift_with_the_hole_eV": {"r²SCAN": -0.05, "LAK": -0.05, "HSE06": -0.07}}, {"line": "Ga 2p of atom 43", "is": "a metal with a share of the trapped electrons", "neighbours": "O at 1.90, 1.92 and 1.95 Å; nearest metal Zn at 2.55 Å", "from_the_defect_Å": 1.58, "in_the_perfect_film": "O at 1.83, 1.83, 1.84 and 1.88 Å; nearest metal Zn at 3.10 Å", "moved_from_there_Å": 0.38, "s_electrons_gained_in_r²SCAN": 0.1, "initial-state_shift_in_r²SCAN_eV": -0.01, "of_which_the_change_from_the_perfect_film_eV": 0.08, "shift_with_the_hole_eV": {"r²SCAN": -0.62, "LAK": -0.61, "HSE06": -0.69}}, {"line": "Zn 2p of atom 64", "is": "a metal with a share of the trapped electrons", "neighbours": "O at 2.00, 2.07 and 2.14 Å; nearest metal Ga at 2.55 Å", "from_the_defect_Å": 1.75, "in_the_perfect_film": "O at 1.96, 1.96, 1.97 and 2.08 Å; nearest metal Zn at 2.81 Å", "moved_from_there_Å": 0.28, "s_electrons_gained_in_r²SCAN": 0.08, "initial-state_shift_in_r²SCAN_eV": 0.67, "of_which_the_change_from_the_perfect_film_eV": 0.57, "shift_with_the_hole_eV": {"r²SCAN": -0.01, "LAK": -0.03, "HSE06": -0.08}}], "other_atoms_within_4_Å": {"columns": "the atom (and its neighbours), its distance from the defect in Å, its initial-state shift in r²SCAN, and the change in that from the perfect film, in eV", "rows": ["O 153 (GaZn2, was Ga2Zn2) 1.71 -0.24 0.13", "Zn 66 (4 O) 2.06 0.00 0.09", "O 132 (Ga2Zn) 2.74 0.07 -0.27", "O 146 (GaZn3) 2.78 0.60 0.27", "Zn 65 (4 O) 2.95 -0.22 -0.48", "O 95 (InGa2) 2.97 0.28 -0.06", "Ga 36 (4 O) 3.03 -0.02 0.18", "O 117 (InZn3) 3.07 -0.18 -0.10", "O 165 (InGaZn) 3.19 -0.30 -0.32", "O 133 (InGaZn2) 3.52 0.14 -0.13", "O 155 (Ga2Zn) 3.61 -0.11 -0.29", "In 19 (5 O) 3.68 0.18 0.28", "Zn 69 (4 O) 3.72 0.26 0.13", "O 114 (InGaZn) 3.72 0.21 0.30", "Zn 60 (4 O) 3.75 -0.14 0.00", "O 77 (InGaZn) 3.79 0.14 0.38", "Zn 56 (4 O) 3.93 -0.08 0.03", "O 125 (In2Zn2) 3.97 -0.32 0.13", "In 6 (6 O) 3.99 0.04 -0.06"]}, "initial-state_shifts_in_r²SCAN_of_the_cell's_95_O": {"mean_change_from_the_perfect_film_of_the_12_within_4_Å_eV": 0.04, "greatest_eV": {"here": 0.82, "at_the_same_sites_in_the_perfect_film": 0.76}, "number_over_+0.8_eV": {"here": 1, "at_the_same_sites_in_the_perfect_film": 0}}, "mean_seconds_for_one_hole_on_16_vCPUs,_with_the_last_two_starting_from_r²SCAN's_orbitals": {"the start in PBEsol": 261, "r²SCAN": 383, "LAK": 506, "HSE06": 2722}, "run_times": ["r²SCAN ground state, with core levels and field gradients, in VASP, 2 runs (167 to 168 atoms): 573 to 796 s each on 16 vCPUs (AMD EPYC).", "single points with a core hole in r²SCAN, then LAK, then HSE06, in VASP, 3 runs (167 atoms): 3,221 to 4,931 s each on 16 vCPUs (AMD EPYC, Intel Xeon).", "LAK ground state, with core levels and field gradients, in VASP (167 atoms): 901 s on 16 vCPUs (AMD EPYC).", "HSE06 ground state, with core levels and field gradients, in VASP (167 atoms): 3,367 s on 16 vCPUs (AMD EPYC)."]}